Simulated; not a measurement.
{"formula": "Cd2As3I", "space_group": "C2/c", "property": "effective masses", "method": {"name": "r²SCAN+rVV10 without spin–orbit coupling or phonons, as the bare bands' conductivity masses, averaged over each edge's carriers at 300 K", "program": "The DFT code and BoltzTraP2 26.3.1", "known_error": "In our tests against HSE06 with spin–orbit coupling, r²SCAN's mean masses were 8% off for the electrons of 12 semiconductors and 13% off for the holes of nine, which were mostly too light."}, "notes": ["A carrier's mass is the harmonic mean over directions.", "The distance to the next band is the least at one k-point, among the states within 0.1 eV of the edge.", "Coordinates of k are in the reciprocal axes of the conventional cell.", "The remaining notes are on the crystal's structure and ground state.", "The gap in r²SCAN+rVV10 is typically 20 to 30% too narrow, by our tests."], "structure": {"cell": {"a": 8.469, "b": 9.619, "c": 7.98, "beta": 100.77}, "sites": [["Cd", "8f", 0.2452, 0.1444, 0.2917], ["As", "4e", 0, 0.7903, 0.25], ["As", "8f", 0.1242, 0.0476, 0.9703], ["I", "4e", 0, 0.3733, 0.25]], "relaxed_in": "r²SCAN+rVV10", "starting_structure": "a measured one from the Crystallography Open Database"}, "values": {"electron_mass_mₑ": 0.29, "electron_masses_by_direction_mₑ": {"at 6° from [101]": 0.21, "along b": 0.25, "at 9° from [10−1]": 0.63}, "electron_density_of_states_mass_mₑ": 0.49, "effective_density_of_conduction_states_at_300_K_per_cm3": 8.6e+18, "conduction_bottom_at": "near k = (0, 0.52, 0)", "distance_to_the_next_conduction_band_eV": 0.85, "hole_mass_mₑ": 0.66, "hole_masses_by_direction_mₑ": {"at 5° from the normal to the ab plane": 0.41, "at 5° from a": 0.85, "along b": 1.1}, "hole_density_of_states_mass_mₑ": 1.0, "effective_density_of_valence_states_at_300_K_per_cm3": 2.5e+19, "valence_top_at": "near k = (0.78, 0, −0.22)", "distance_to_the_next_valence_band_eV": 0.44}, "ground_state": {"method": "r²SCAN+rVV10", "program": "dft", "energy_above_hull_meV_per_atom": 0, "magnetic_order": "none"}, "run_times": {"this_property": ["r²SCAN+rVV10 single point with band energies, 6 runs (12 atoms, 32 k-points): from 10 s (bands at 56 k-points) to 27 s (bands at 320 k-points) on 16 vCPUs (AMD EPYC), summing to 2.0 min.", "r²SCAN+rVV10 single point with band energies (12 atoms, 32 k-points, bands at 2 k-points): 14 s on 4 vCPUs (AMD EPYC).", "BoltzTraP2, band interpolation and Boltzmann transport (12 atoms, 3 bands, 747 irreducible k-points): 25 s on 4 vCPUs (Intel Xeon).", "Together these used 35 vCPU-minutes."]}}